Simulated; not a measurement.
{"formula": "CaAgZn2F8", "space_group": "I-4m2", "property": "magnetic ground state among collinear orders", "method": {"name": "r²SCAN", "program": "dft", "known_error": "On insulators without a U in our tests, it told rightly whether a magnet has a net moment or is an antiferromagnet in 124 of 135, missed measured ordered moments by 0.4 μB on average, and gave an order to 9 of 22 that really have none. Its competing phases and elements may have used any of our builds. Put on one zero, their energies agreed within 0.13 meV per atom in nine of ten, but about one magnetic run in fifty ended in another state."}, "notes": ["The moments are spins alone, and a site's is that within a sphere whose radius is about 0.4 of its atom's shortest bond.", "A label such as F2 counts that element's sites, in the structure's order."], "caution": "Some of these results are doubtful; see the notes after them.", "structure": {"cell": {"a": 7.02, "c": 6.968}, "sites": [["Ag", "2a", 0, 0, 0], ["Ca", "2c", 0, 0.5, 0.25], ["Zn", "2b", 0, 0, 0.5], ["Zn", "2d", 0, 0.5, 0.75], ["F", "8i", 0.1926, 0, 0.687], ["F", "8i", 0.3085, 0, 0.0552]], "relaxed_in": "r²SCAN", "starting_structure": "a calculated one from the Alexandria database"}, "values": {"magnetic_order": "antiferromagnetic", "kind_of_order_is_decided_in_this_method": true, "net_moment_μB_per_formula_unit": 0.0, "site_moments_μB": {"Ag": [0.59, -0.59], "F2": [0.07, -0.07]}, "list_of_orders": [{"order": "spins opposed in half of the Ag–Ag pairs at 6.06 Å, all at 6.97 Å and all at 7.02 Å", "energy_meV_per_magnetic_atom": -12.4}, {"order": "the ground state's order (spins opposed in half of the Ag–Ag pairs at 6.06 Å, none at 6.97 Å and all at 7.02 Å)", "energy_meV_per_magnetic_atom": -12.3}, {"order": "spins opposed in half of the Ag–Ag pairs at 6.06 Å, all at 6.97 Å and half at 7.02 Å", "energy_meV_per_magnetic_atom": -6.3}, {"order": "parallel spins", "energy_meV_per_magnetic_atom": 0}, {"order": "spins opposed in all of the Ag–Ag pairs at 6.06 Å, none at 6.97 Å and none at 7.02 Å", "energy_meV_per_magnetic_atom": 0.2}]}, "ground_state": {"method": "r²SCAN", "program": "dft", "energy_above_hull_meV_per_atom": 127}, "notes_on_the_results": {"notes": ["By their coarse meshes of k-points, the list's energies can be several meV off.", "Spins are opposed in half of the Ag–Ag pairs at 6.06 Å and in none at 6.97 Å. The spins form alternating (110) layers, 5.0 Å apart. With its spins parallel, the net moment is 1.00 μB per formula unit, which counts the spin outside the spheres too.", "This is the lowest state found from six collinear starts. The list's distances and energies, per Ag, are from rougher runs with fewer k-points, on the structure relaxed from parallel spins. With the full k-points, and relaxed only where that promised a gain, this state lies 12.4 meV per Ag below parallel spins. Relaxing this order promised next to no gain, so its structure is the one to which the parallel start relaxed. The list leaves out the state without moments, which lies at +215.", "Without a U, the gap in r²SCAN of a compound with moments on an open d shell can be several times too narrow."]}}